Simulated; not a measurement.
{"formula": "CaNiPt", "space_group": "Imma", "property": "surface energy and work function", "of": {"face": "(0 1 1)", "termination": "half a plane of Pt, with Ca at 0.56 Å beneath it as cut"}, "method": {"name": "r²SCAN on a slab", "program": "dft", "known_error": "In our r²SCAN tests, work functions were 0.2 eV too low on average and up to 0.7 (37 faces of 16 crystals), and five elements' mean surface energies within 21% of measurement; compounds' are untested."}, "notes": ["The slab has no spin, so any moment that Ni would take up at the face is left out.", "The surface stress is rough: in our test on one face of a metal, it went from 0.8 to 1.9 N/m with the mesh and the thickness.", "The cut leaves half of one plane on each side, and a face that ends in a whole plane can have very different values.", "The cut breaks 21.6 Ca–Pt (3.02 to 3.07 Å), 17.3 Ca–Ni (3.14 Å), 13.0 Ca–Ca (3.16 to 3.24 Å), 8.7 Ni–Pt (2.60 Å) and 4.3 Pt–Pt (2.72 Å) bonds per nm², for the two new faces together.", "The slab is bare and stoichiometric. A learned potential (PET-OMat) chose its cut and starting positions, from which r²SCAN relaxed it. A reconstruction may have been missed, and no other thickness was tried.", "The values leave out spin–orbit coupling."], "values": {"surface_energy_J_per_m2": 1.38, "work_function_eV": 2.91, "tensile_surface_stress_averaged_over_directions_N_per_m": 2.6, "outer_atoms_move_out_from_slab_middle_A": {"Pt": -0.14}}, "structure": {"cell": {"a": 5.086, "b": 5.436, "c": 7.281}, "sites": [["Ca", "4e", 0, 0.25, 0.6217], ["Ni", "4c", 0.25, 0.25, 0.25], ["Pt", "4a", 0, 0, 0]], "relaxed_in": "r²SCAN", "starting_structure": "a calculated one from the Open Quantum Materials Database", "slab": {"atoms": 48, "thickness_A": 17.4, "surface_cell": {"a": 5.09, "b": 9.09, "gamma": 90.0}}}, "ground_state": {"method": "r²SCAN", "program": "dft", "energy_above_hull_meV_per_atom": 0, "magnetic_order": "none"}, "notes_on_the_results": {"notes": ["Another cut of this face gives 1.42 J/m², as the mean of its two sides."]}, "run_times": {"this_property": ["The learned potential PET-OMat, first guess at the structure, which DFT may not use (6 atoms): 15 s on 4 vCPUs (Intel Xeon).", "The learned potential PET-OMat, screening and relaxations of candidate slabs, 3 runs (at most 112 atoms): from 47 s (1 face) to 2.3 min (12 faces) on 16 vCPUs (AMD EPYC), summing to 3.9 min.", "r²SCAN relaxation in a fixed cell, 7 runs (cell with vacuum, 4 steps): from 37 s (24 atoms, 49 k-points) to 2.9 min (48 atoms, 28 k-points) on 16 vCPUs, summing to 13 min.", "r²SCAN single point, 12 runs: from 28 s (12 atoms, 1,188 k-points) to 3.4 min (48 atoms, 66 k-points, cell with vacuum) on 16 vCPUs, summing to 15 min.", "r²SCAN single point, 2 runs (6 atoms): 61 s (1,936 k-points) and 97 s (1,815 k-points) on 4 vCPUs (Intel Xeon).", "Together these used 8.8 vCPU-hours.", "These runs were for 7 cuts of its faces together."]}}